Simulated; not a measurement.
{"capacitor": "A film of polar (Pca2₁) ZrO₂ (001), 8 cation planes thick, at the polar bulk's lattice, between Ti-ended TiN(111) electrodes, with 1/2 O removed for each outermost cation at the top face", "model": "It's a periodic stack at 0 K, which starts as one domain with abrupt, coherent interfaces, though the search may move their outermost anions. One slab of the electrode joins the film's top to the next image's bottom, which shorts the capacitor. The cell's area is 80.0 Å², each plane has 6 of the film's cations, and the electrodes are strained onto it. Unless a change is named, the film starts stoichiometric, with each face ending in half of a plane of O, one for each outermost cation. Polarisation is counted from the cubic fluorite's, with every O kept between its two planes of cations.", "method": "Plane-wave PAW DFT in VASP 6.6.1 at 520 eV, with 2 irreducible k-points, Gaussian smearing of 0.15 eV and no spin. For each face the learned potential PET-MAD proposed structures, from a basin-hopping search of the registry and the outermost atoms' places, at one orientation of the electrode. Where it found several low ones, they were ranked by three DFT steps each, in a film of 6 cation planes whose middle was held as in the bulk. The whole stack's atoms and its third cell vector were then relaxed in r²SCAN+rVV10, with PET-MAD proposing the steps. Every other method is a single point on that structure. A barrier is the distance from the Fermi level to the film's band edge, extrapolated to its outermost cations along the straight line of the electrostatic potential at its middle's atoms, whose slope is the field. In a polar (001) fluorite that line is fitted with a tail from each face, which falls to 31% a plane, so its field is the one that the middle would have without the faces' distortions. r²SCAN+rVV10's edges are those of a crystal that repeats the film's middle, on a Γ-centred mesh and without spin–orbit coupling. Each other method's edges are those, moved by its difference from r²SCAN+rVV10 in the bulk. r²SCAN+rVV10, PBEsol, LDA and RPBE, whose gaps are too small, are each self-consistent in the whole stack, as is TASK, whose gap is wider. The values with HSE06's edges keep r²SCAN+rVV10's potential and Fermi level in the stack. The polarisation is the Berry phase of the crystal that repeats the middle, and the displacement field adds the electrons' response to the film's field, by PBEsol's optical permittivity. A layer's offset is null where it lacks a fifth or more of the bulk's anions. A contact is a pair within 1.2 times the sum of its covalent radii, and isn't a bond where anions lie between two metals.", "known_errors": "These ideal interfaces miss our marks against measured ones, which are rough, oxidised and full of defects. Our 52 barriers with HSE06's edges are a mean of 0.6 eV (28%) off, counting three that we couldn't calculate as wholly wrong, and their changes between electrodes 0.47 eV (94%), with 71% of signs right. In GaN the Fermi level always came out too near the valence band, by up to 1.2 eV. In our own tests, HSE06 in the whole stack differed from its edges alone by a mean of 0.15 eV, and by up to 0.7 (25%). An electrode twice as thick moved two stacks' barriers by up to 0.07 eV (3%), and Quantum ESPRESSO matched VASP's PBEsol barriers to a mean of 0.01 eV (under 1%). The barriers' changes on switching also miss our mark. Eight are a mean of 0.7 eV (130%) from measured ones, which is worse than guessing no change. SrRuO₃'s screening length on BaTiO₃ is 2.1 and 3.4 times two measured ones. An electrode twice as thick moved two stacks' changes by 0.05 eV (14 and 10%). The four built-in voltages that we checked against measurements were a mean of 1.3 V (about 190%) off, and two had the wrong sign. These energies have no measured values to be checked against. Faces of nearly the same energy can have very different barriers, and the search can miss a lower one. Between HfO₂, Hf₀.₅Zr₀.₅O₂ and ZrO₂ on one electrode, beyond the usual shift between those films, 30% of the barriers differed by over 0.25 eV (14% of their mean), and the worst by 2.5 eV, which can reverse the change on switching. So such a difference may come from the face that was found, and not from the film or electrode.", "doubts": ["Some of these results are doubtful; see the notes after them."], "the_film's_bulk": {"lattice": "stress-free", "atoms_in_its_cell": 12, "that_cell's_r²SCAN+rVV10_edges_A": [5.269, 5.059, 5.081], "angles_deg": [90.0, 90.0, 90.0], "gaps_eV": {"r²SCAN+rVV10": 4.39, "PBEsol": 3.83, "LDA": 3.79, "RPBE": 3.93, "TASK": 5.1, "HSE06": 5.53}, "the_polar_phase's_r²SCAN+rVV10_polarisation_across_the_film_uC_per_cm2": 54.3, "its_PBEsol_optical_permittivity": 5.43}, "the_electrodes": {"crystal": "rock-salt TiN", "face": "Ti-ended TiN(111)", "r²SCAN+rVV10_bulk_a_b_c_A": [4.222, 4.222, 4.222], "principal_strains_to_fit_the_film_percent": [1.9, 1.7], "atomic_planes": 7, "atoms_in_its_first_plane": {"Ti": 10}}, "on_switching": {"about": "Each polarity has its own lowest interfaces, so these include any change in their bonding or registry, which a real electrode may not follow. The effective screening length is ε₀ times the barrier's change over the displacement field's, and is negative where that bonding outweighs the imperfect screening.", "mean_of_the_two_electron_barriers_upwards_less_downwards_eV": {"r²SCAN+rVV10": -0.17, "PBEsol": -0.13, "LDA": -0.12, "RPBE": -0.16, "TASK": -0.27, "the_methods_agree_in_sign": "yes"}, "energy_polarised_upwards_less_downwards_J_per_m2": {"r²SCAN+rVV10": -0.01, "PBEsol": 0.03, "LDA": 0.0, "RPBE": 0.08, "the_methods_agree_in_sign": "too close to tell", "PBEsol_on_a_finer_k-mesh": 0.02, "r²SCAN+rVV10_with_spin": -0.01}, "r²SCAN+rVV10_voltage_on_the_top_electrode_that_would_make_both_equally_stable_to_first_order_V": 0.01}, "what_the_change_does": {"about": "These are against the same capacitor with no change. The changed face was searched afresh, so they include any change in its reconstruction or registry, which can outweigh a small change's own effect. The O goes to O₂ at 0 K, with no zero-point energy or correction of the molecule's binding.", "without_the_change": "It stays polar, with 85% of the bulk's polarisation across its middle.", "polarised_upwards": {"outcome": "It stays polar, with 85% of the bulk's polarisation across its middle.", "shift_of_the_top's_electron_barrier_eV": {"r²SCAN+rVV10": -0.03, "PBEsol": -0.03, "LDA": -0.02, "RPBE": -0.03, "TASK": -0.08, "the_methods_agree_in_sign": "too close to tell"}, "energy_of_the_change_eV_for_each_atom_removed": {"r²SCAN+rVV10": 5.48, "PBEsol": 5.12, "LDA": 5.64, "RPBE": 4.53, "the_methods_agree_in_sign": "yes", "PBEsol_on_a_finer_k-mesh": 5.11, "r²SCAN+rVV10_with_spin": 5.47}}, "polarised_downwards": {"outcome": "It stays polar, with 92% of the bulk's polarisation across its middle.", "shift_of_the_top's_electron_barrier_eV": {"r²SCAN+rVV10": 0.0, "PBEsol": -0.01, "LDA": -0.02, "RPBE": -0.01, "TASK": 0.01, "the_methods_agree_in_sign": "too close to tell"}, "energy_of_the_change_eV_for_each_atom_removed": {"r²SCAN+rVV10": 5.5, "PBEsol": 5.06, "LDA": 5.63, "RPBE": 4.4, "the_methods_agree_in_sign": "yes", "PBEsol_on_a_finer_k-mesh": 5.08, "r²SCAN+rVV10_with_spin": 5.49}}}, "polarised_upwards": {"outcome": "It stays polar, with 85% of the bulk's polarisation across its middle.", "between_the_outermost_cation_planes_A": 17.56, "barriers_at_the_bottom_and_top_eV": {"HSE06's edges on r²SCAN+rVV10's line-up": {"for_electrons": [1.27, 0.64], "for_holes": [4.29, 4.93]}, "r²SCAN+rVV10": {"for_electrons": [0.87, 0.23], "for_holes": [3.56, 4.2]}, "PBEsol": {"for_electrons": [0.73, 0.24], "for_holes": [3.13, 3.63]}, "LDA": {"for_electrons": [0.71, 0.24], "for_holes": [3.11, 3.59]}, "RPBE": {"for_electrons": [0.75, 0.2], "for_holes": [3.21, 3.76]}, "TASK": {"for_electrons": [1.02, 0.1], "for_holes": [4.12, 5.03]}, "PBEsol_on_a_finer_k-mesh": {"for_electrons": [0.73, 0.23], "for_holes": [3.13, 3.63]}, "r²SCAN+rVV10_with_spin": {"for_electrons": [0.83, 0.23], "for_holes": [3.59, 4.2]}}, "upward_field_in_the_film_MV_per_cm": {"r²SCAN+rVV10": -3.6, "PBEsol": -2.8, "LDA": -2.7, "RPBE": -3.1, "TASK": -5.2}, "r²SCAN+rVV10_in_the_middle": {"upward_polarisation_of_its_structure_at_no_field_uC_per_cm2": 46.0, "upward_displacement_field_uC_per_cm2": 44.3, "strain_across_the_film_percent": 0.2}, "r²SCAN+rVV10_cation_planes_from_the_bottom": {"height_A": [0.0, 2.49, 5.05, 7.59, 10.14, 12.68, 15.24, 17.56], "cations'_offset_above_their_layer's_anions_A": [null, 0.23, 0.25, 0.25, 0.25, 0.25, 0.21, null], "that_offset_in_the_bulk_A": [0.29, 0.29, 0.29, 0.29, 0.29, 0.29, 0.29, 0.29], "states_at_the_Fermi_level_per_eV_and_cation": [0.24, 0.019, 0.0028, 0.0021, 0.01, 0.12, 0.17, 0.43], "nearest_phase_of_each_pair_of_neighbouring_layers": ["polar upwards", "polar upwards", "polar upwards", "polar upwards", "polar upwards", "polar upwards", "polar upwards, but distorted"], "cations'_mean_Bader_charge_e": [2.2, 2.67, 2.68, 2.68, 2.68, 2.66, 2.63, 1.61]}, "r²SCAN+rVV10_interfaces": {"bottom": {"outermost_cations_to_the_electrode's_first_plane_A": 2.77, "that_plane's_buckling_A": 0.15, "outermost_non-metals'_heights_beyond_those_cations_A": {"O": [1.43, 1.47, 1.51, 1.52, 1.62, 1.63]}, "contacts_from_the_film_to_the_electrode": [{"pair": "O–Ti", "per_nm2": 22.5, "shortest_and_mean_A": [2.08, 2.15]}, {"pair": "Zr–Ti", "per_nm2": 26.3, "shortest_and_mean_A": [2.92, 3.45]}], "Bader_charge_of_the_electrode's_nearer_half_e_per_nm2": 5.93, "outermost_non-metals'_mean_Bader_charges_e": {"O": -1.41}, "search": "PET-MAD relaxed 192 structures, and DFT tried 4. In J/m² over the chosen one they had 0.03, 0.00, 0.02, 0.06 in r²SCAN+rVV10, roughly, and -0.03, 0.00, 0.00, 0.08 on PET-MAD."}, "top": {"outermost_cations_to_the_electrode's_first_plane_A": 2.54, "that_plane's_buckling_A": 0.15, "outermost_non-metals'_heights_beyond_those_cations_A": {"O": [1.18, 1.22, 1.24]}, "contacts_from_the_film_to_the_electrode": [{"pair": "O–Ti", "per_nm2": 11.3, "shortest_and_mean_A": [2.06, 2.17]}, {"pair": "Zr–Ti", "per_nm2": 27.5, "shortest_and_mean_A": [2.86, 3.28]}], "the_film_is_reconstructed_here": "Its atoms under the outermost cations lie up to 0.7 Å from the bulk's sites.", "Bader_charge_of_the_electrode's_nearer_half_e_per_nm2": 2.86, "outermost_non-metals'_mean_Bader_charges_e": {"O": -1.46}, "search": "PET-MAD relaxed 192 structures, and DFT tried 4. In J/m² over the chosen one they had 0.02, 0.04, 0.00, 0.02 in r²SCAN+rVV10, roughly, and -0.01, -0.00, 0.00, 0.00 on PET-MAD."}}, "r²SCAN+rVV10_structure": {"formula": "O93Zr48Ti40N30", "cell_A": [[5.269, 0.0, 0.0], [0.0, 15.177, 0.0], [-1.893, 3.308, 29.946]], "only_these_atoms_are_printed": "those from 0.7 Å inside the outermost cations' planes to 3.7 Å outside", "atoms_x_y_z_A": "Ti 0.70 4.50 -2.86; Ti 3.35 3.00 -2.84; Ti 3.27 6.04 -2.80; Ti 3.35 12.15 -2.79; Ti 0.73 10.52 -2.77; Ti 0.60 1.51 -2.76; Ti 0.57 7.54 -2.75; Ti 3.22 9.07 -2.73; Ti 0.69 13.64 -2.72; Ti 3.34 15.17 -2.71; O 4.21 4.51 -1.63; O 1.55 3.07 -1.62; O 4.06 7.51 -1.52; O 1.49 6.02 -1.51; O 4.13 1.58 -1.47; O 1.44 8.95 -1.43; Zr 5.16 15.10 -0.04; Zr 2.51 7.58 -0.04; Zr 5.20 10.07 0.00; Zr 2.53 12.63 0.01; Zr 2.63 2.43 0.02; Zr 0.00 5.02 0.05; Zr 5.12 2.48 17.48; Zr 2.48 0.11 17.48; Zr 5.03 7.35 17.54; Zr 2.38 4.89 17.61; Zr 5.10 12.56 17.61; Zr 2.42 10.24 17.63; O 3.27 12.20 18.74; O 3.30 6.45 18.78; O 0.67 10.88 18.79; Ti 1.41 3.28 20.03; Ti 4.08 4.82 20.05; Ti 1.51 12.39 20.06; Ti 4.12 10.84 20.09; Ti 1.49 6.37 20.09; Ti 4.03 1.74 20.10; Ti 4.01 13.83 20.11; Ti 1.38 0.24 20.14; Ti 4.00 7.79 20.17; Ti 1.35 9.43 20.18; N 4.93 3.27 21.18; N 2.28 1.75 21.18; N 4.89 0.23 21.18; N 2.31 4.80 21.21; N 4.95 6.32 21.21; N 2.28 13.91 21.23; N 2.26 7.86 21.23; N 4.93 12.39 21.24; N 4.89 9.33 21.25; N 2.31 10.87 21.26"}}, "polarised_downwards": {"outcome": "It stays polar, with 92% of the bulk's polarisation across its middle.", "between_the_outermost_cation_planes_A": 17.57, "barriers_at_the_bottom_and_top_eV": {"HSE06's edges on r²SCAN+rVV10's line-up": {"for_electrons": [1.01, 1.24], "for_holes": [4.58, 4.34]}, "r²SCAN+rVV10": {"for_electrons": [0.6, 0.83], "for_holes": [3.85, 3.61]}, "PBEsol": {"for_electrons": [0.54, 0.69], "for_holes": [3.34, 3.19]}, "LDA": {"for_electrons": [0.53, 0.66], "for_holes": [3.31, 3.18]}, "RPBE": {"for_electrons": [0.55, 0.72], "for_holes": [3.43, 3.27]}, "TASK": {"for_electrons": [0.67, 1.0], "for_holes": [4.48, 4.15]}, "PBEsol_on_a_finer_k-mesh": {"for_electrons": [0.55, 0.69], "for_holes": [3.33, 3.19]}, "r²SCAN+rVV10_with_spin": {"for_electrons": [0.59, 0.83], "for_holes": [3.86, 3.62]}}, "r²SCAN+rVV10_in_the_middle": {"upward_polarisation_of_its_structure_at_no_field_uC_per_cm2": -50.2, "upward_displacement_field_uC_per_cm2": -49.5, "strain_across_the_film_percent": 0.1}, "r²SCAN+rVV10_cation_planes_from_the_bottom": {"height_A": [0.0, 2.36, 4.92, 7.46, 10.0, 12.55, 15.1, 17.57], "cations'_offset_above_their_layer's_anions_A": [null, -0.27, -0.27, -0.27, -0.27, -0.27, -0.25, null], "that_offset_in_the_bulk_A": [-0.29, -0.29, -0.29, -0.29, -0.29, -0.29, -0.29, -0.29], "states_at_the_Fermi_level_per_eV_and_cation": [0.25, 0.095, 0.01, 0.00097, 0.00047, 0.0032, 0.023, 0.29], "nearest_phase_of_each_pair_of_neighbouring_layers": ["polar downwards, but distorted", "polar downwards", "polar downwards", "polar downwards", "polar downwards", "polar downwards", "polar downwards"], "cations'_mean_Bader_charge_e": [1.82, 2.62, 2.68, 2.68, 2.68, 2.68, 2.67, 1.96]}, "r²SCAN+rVV10_interfaces": {"bottom": {"outermost_cations_to_the_electrode's_first_plane_A": 2.66, "that_plane's_buckling_A": 0.17, "outermost_non-metals'_heights_beyond_those_cations_A": {"O": [1.29, 1.34, 1.36, 1.49, 1.51, 1.51]}, "contacts_from_the_film_to_the_electrode": [{"pair": "O–Ti", "per_nm2": 22.5, "shortest_and_mean_A": [2.06, 2.16]}, {"pair": "Zr–Ti", "per_nm2": 25.0, "shortest_and_mean_A": [2.9, 3.32]}], "the_film_is_reconstructed_here": "Its atoms under the outermost cations lie up to 0.7 Å from the bulk's sites.", "Bader_charge_of_the_electrode's_nearer_half_e_per_nm2": 5.99, "outermost_non-metals'_mean_Bader_charges_e": {"O": -1.42}, "search": "PET-MAD relaxed 192 structures, and DFT tried 4. In J/m² over the chosen one they had 0.04, 0.00, 0.00, 0.06 in r²SCAN+rVV10, roughly, and -0.00, 0.00, 0.04, 0.44 on PET-MAD."}, "top": {"outermost_cations_to_the_electrode's_first_plane_A": 2.79, "that_plane's_buckling_A": 0.13, "outermost_non-metals'_heights_beyond_those_cations_A": {"O": [1.54, 1.62, 1.73]}, "contacts_from_the_film_to_the_electrode": [{"pair": "O–Ti", "per_nm2": 11.3, "shortest_and_mean_A": [2.05, 2.12]}, {"pair": "Zr–Ti", "per_nm2": 23.8, "shortest_and_mean_A": [2.95, 3.38]}], "Bader_charge_of_the_electrode's_nearer_half_e_per_nm2": 2.76, "outermost_non-metals'_mean_Bader_charges_e": {"O": -1.41}, "search": "PET-MAD relaxed 192 structures, and DFT tried 4. In J/m² over the chosen one they had 0.03, 0.05, 0.07, 0.00 in r²SCAN+rVV10, roughly, and -0.03, -0.02, -0.01, 0.00 on PET-MAD."}}, "r²SCAN+rVV10_structure": {"formula": "O93Zr48Ti40N30", "cell_A": [[5.269, 0.0, 0.0], [0.0, 15.177, 0.0], [0.835, 5.179, 30.087]], "only_these_atoms_are_printed": "those from 0.7 Å inside the outermost cations' planes to 3.7 Å outside", "atoms_x_y_z_A": "Ti 3.54 5.07 -2.75; Ti 1.00 12.58 -2.72; Ti 0.95 6.54 -2.70; Ti 3.61 11.15 -2.68; Ti 3.50 2.05 -2.66; Ti 0.87 0.53 -2.65; Ti 0.85 3.57 -2.65; Ti 3.52 14.16 -2.63; Ti 0.89 9.56 -2.59; Ti 3.62 8.13 -2.58; O 4.50 12.65 -1.51; O 1.77 5.02 -1.51; O 1.84 11.16 -1.49; O 4.38 3.76 -1.36; O 1.79 13.98 -1.34; O 4.50 9.63 -1.29; Zr 4.90 2.11 -0.13; Zr 2.27 0.46 -0.11; Zr 2.81 9.99 -0.03; Zr 0.06 7.76 -0.01; Zr 2.94 4.75 0.12; Zr 0.32 13.01 0.16; Zr 2.67 2.55 17.50; Zr 2.76 7.61 17.57; Zr 0.11 5.18 17.58; Zr 0.10 0.02 17.59; Zr 2.73 12.62 17.59; Zr 0.13 10.16 17.59; O 1.03 1.22 19.11; O 0.90 4.07 19.19; O 3.50 2.64 19.30; Ti 4.36 7.20 20.30; Ti 4.39 13.28 20.32; Ti 1.74 11.78 20.33; Ti 1.73 8.71 20.33; Ti 1.73 5.67 20.34; Ti 1.77 14.80 20.34; Ti 4.35 10.25 20.35; Ti 4.47 1.14 20.40; Ti 4.44 4.13 20.42; Ti 1.71 2.66 20.43"}}, "notes_on_the_results": {"doubts": ["With the film polarised upwards, in r²SCAN+rVV10 a band edge at a face is within 0.3 eV of the Fermi level or past it, so carriers may spill into the film and screen it more than they would with the true gap.", "With the film polarised upwards, the top face's electron barrier hardly rises from PBEsol to r²SCAN+rVV10, though the gap does, so electrons in the film probably pin it, and its value with HSE06's edges may be too high.", "In the capacitor that it's compared with, in r²SCAN+rVV10 a band edge at a face is within 0.3 eV of the Fermi level or past it, so carriers may spill into the film and screen it more than they would with the true gap.", "In the capacitor that it's compared with, the top face's electron barrier hardly rises from PBEsol to r²SCAN+rVV10, though the gap does, so electrons in the film probably pin it, and its value with HSE06's edges may be too high."]}, "run_times": ["r²SCAN+rVV10 relaxation of the film's bulk crystal in VASP (12 atoms): 608 s on 32 vCPUs (AMD EPYC).", "r²SCAN+rVV10, PBEsol, LDA, RPBE, TASK band edges of the film's bulk crystal in VASP (12 atoms): 92 s on 32 vCPUs (AMD EPYC).", "HSE06 band edges of the film's bulk crystal in VASP (12 atoms): 2,387 s on 32 vCPUs (AMD EPYC).", "r²SCAN+rVV10 Berry phases and PBEsol optical permittivity of the film's bulk crystal in VASP (12 atoms): 736 s on 32 vCPUs (AMD EPYC).", "r²SCAN+rVV10 relaxation of an electrode's bulk crystal in VASP (8 atoms): 752 s on 16 vCPUs (AMD EPYC).", "r²SCAN+rVV10 relaxation and single points of a molecule in VASP (2 atoms): 313 s on 16 vCPUs (AMD EPYC).", "search for an interface's structure with the learned potential PET-MAD, 4 runs (139 to 142 atoms): 599 to 816 s each on 32 vCPUs (AMD EPYC, Intel Xeon).", "first relaxation of a capacitor with the learned potential PET-MAD, 18 runs (175 to 214 atoms): 14 to 51 s each on 8 vCPUs (AMD EPYC, Intel Xeon).", "r²SCAN+rVV10 relaxation of a capacitor in VASP, with steps from PET-MAD, 24 runs (175 to 214 atoms): 2,179 to 12,395 s each on 32 vCPUs (AMD EPYC, Intel Xeon).", "r²SCAN+rVV10 single point of a capacitor in VASP, with Bader charges by critic2, 3 runs (211 to 214 atoms): 2,128 to 2,654 s each on 32 vCPUs (AMD EPYC, Intel Xeon).", "PBEsol, LDA, RPBE single points of a capacitor in VASP, 3 runs (211 to 214 atoms): 2,881 to 2,990 s each on 32 vCPUs (AMD EPYC).", "PBEsol single point of a capacitor in VASP, 3 runs (211 to 214 atoms): 1,828 to 3,545 s each on 32 vCPUs (AMD EPYC, Intel Xeon).", "r²SCAN+rVV10 single point of a capacitor with spin in VASP, 3 runs (211 to 214 atoms): 3,428 to 5,282 s each on 32 vCPUs (AMD EPYC).", "TASK single point of a capacitor in VASP, 3 runs (211 to 214 atoms): 2,189 to 3,071 s each on 32 vCPUs (AMD EPYC, Intel Xeon).", "r²SCAN+rVV10 band edges and Berry phase of a crystal that repeats the film's middle in VASP, 3 runs (12 atoms): 76 to 106 s each on 32 vCPUs (AMD EPYC)."]}